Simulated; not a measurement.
{"material": "amorphous Hf₉₄Si₆ oxide", "family": "amorphous high-κ oxides", "design": {"base": "Hf", "second": "Si", "second_percent": 6, "third": null, "third_percent": 0, "fourth": null, "fourth_percent": 0, "nitrogen": 0}, "nominal_atomic_percent": {"Hf": 31.33, "O": 66.67, "Si": 2.0}, "method": "One cell of this glass, which learned potentials quenched from the melt and DFT then relaxed. One cell's values scatter about the glass's. Springs kept the hot anions from pairing. So fast a quench leaves more disorder than a real glass has, and the composition may really crystallise or unmix. VASP then calculated the cells in r²SCAN+rVV10 at one k-point, without spin. A cell counts as relaxed if no force is over 0.15 eV/Å. A learned potential proposes how the ions follow a strain or a field, and directions in which it slides are pinned. That can leave one cell's modulus a fifth too high. The moduli are Voigt's averages, an upper bound. Neighbours are counted within 1.32 times the cation's usual distance to its three nearest anions, and their means are over the cations. The mean bond length averages each kind of bond's median. The formation energy is from the elements' crystals and molecules, whose runs had their own cutoff and k-meshes, with no correction. The electrons' responses are plain r²SCAN's. The spectrum is of independent electrons on a finer mesh, with the empty bands raised by HSE06's shift. Tauc's line is fitted where α is 30,000 to 200,000 per cm, and no gap is given where it ends well below the cells' lowest transitions. The index is at 633 nm, from ε∞ in a finite field, with that spectrum's dispersion.", "check_against_measurements": {"summary": "Against measurements on dense films and bulk glasses of oxides and oxynitrides, this method's mean error, and its root-mean-square error in a change, were: density 1% low and 5% (45 cases); Young's modulus 18% low and 21% (29 cases); index 1% high and 3% (34 cases); dielectric constant κ 3% low and 37% (76 cases); Tauc gap 13% low and 23% (31 cases, and 1 with no value). Over amorphous materials of all sorts, they were 1% high and 2% for 50 bond lengths, and 1% high and 13% for 53 coordination numbers. No formation energy or thermal conductivity was compared.", "properties": {"density": {"bar": "met", "least_change_taken_as_resolved": "12%"}, "Young's modulus": {"bar": "missed, with an error in a change of 21% (23% among films), against a bar of 11% and 64% for predicting no change", "least_change_taken_as_resolved": "26%"}, "refractive index": {"bar": "missed, with an error in a change of 4.1% among films, against a bar of 3.5% and 19% for predicting no change", "least_change_taken_as_resolved": "7%"}, "dielectric constant κ": {"bar": "missed, with an error in a change of 37% (45% among films), against a bar of 15% and 90% for predicting no change", "least_change_taken_as_resolved": "57%"}, "Tauc gap": {"bar": "missed, with an error in a change of 23%, against a bar of 9% and 39% for predicting no change", "least_change_taken_as_resolved": "26%"}, "mean bond length": {"bar": "missed, with an error in a change of 2.7% among films, against a bar of 2% and 22% for predicting no change", "least_change_taken_as_resolved": "4%"}, "mean coordination number": {"bar": "missed, with an error in a change of 13% (15% among films), against a bar of 10% and 69% for predicting no change", "least_change_taken_as_resolved": "17%"}}}, "atoms_in_the_cell": {"Hf": 31, "O": 66, "Si": 2}, "density_g_per_cm3": 9.128, "youngs_modulus_gpa": 142.187, "mean_coordination": 6.273, "mean_bond_length_angstrom": 2.094, "formation_energy_ev_per_atom": -3.677, "bulk_modulus_gpa": 126.294, "shear_modulus_gpa": 54.172, "failures": [], "structure_from_the_learned_potential": {"cubic_cell_side_angstrom": 10.69, "positions_angstrom": {"Hf": [[4.959, 0.897, 1.413], [4.419, 8.777, 3.984], [2.233, 1.282, 4.241], [1.258, 10.272, 7.086], [0.821, 3.308, 7.843], [8.014, 7.841, 4.973], [2.447, 9.624, 1.651], [6.386, 2.653, 3.884], [5.887, 5.832, 2.831], [8.633, 9.972, 7.916], [1.841, 6.467, 2.489], [8.278, 4.369, 6.919], [4.263, 6.968, 0.214], [1.076, 8.232, 9.65], [3.853, 8.191, 7.726], [8.947, 7.184, 1.406], [10.559, 0.841, 10.019], [3.357, 5.143, 8.363], [4.011, 2.488, 6.548], [0.239, 8.989, 3.904], [6.983, 6.961, 8.011], [3.628, 5.125, 5.103], [9.129, 1.526, 5.508], [8.117, 10.593, 2.187], [6.884, 1.88, 9.355], [0.883, 6.4, 6.258], [3.223, 1.092, 9.348], [5.716, 10.443, 6.459], [10.603, 4.836, 10.514], [10.567, 1.954, 2.566], [3.03, 3.628, 1.189]], "O": [[6.587, 10.525, 8.634], [10.174, 5.213, 6.905], [4.578, 4.421, 6.772], [7.648, 0.339, 6.353], [8.683, 1.534, 3.453], [7.767, 3.13, 5.252], [3.696, 5.59, 2.214], [3.746, 4.913, 10.387], [8.043, 5.446, 8.574], [2.732, 9.81, 8.527], [10.191, 7.53, 5.12], [10.615, 7.363, 2.462], [5.074, 6.416, 8.578], [9.742, 2.761, 6.954], [1.299, 4.933, 1.233], [5.367, 1.51, 5.283], [9.595, 0.849, 1.144], [1.785, 2.596, 2.625], [7.601, 8.418, 9.44], [2.217, 2.194, 0.073], [8.317, 8.285, 6.922], [10.395, 6.963, 10.417], [4.615, 2.727, 2.101], [9.734, 3.561, 1.673], [4.728, 6.823, 4.291], [3.892, 9.453, 5.888], [4.428, 8.487, 1.962], [7.534, 2.808, 0.296], [6.012, 6.38, 0.94], [6.326, 9.104, 4.66], [1.245, 4.987, 9.004], [8.739, 0.911, 9.228], [0.251, 1.85, 4.566], [0.93, 0.002, 2.714], [1.17, 1.237, 8.469], [4.993, 8.659, 9.872], [7.189, 4.131, 2.5], [1.751, 5.841, 4.395], [3.147, 6.642, 6.601], [5.755, 8.543, 7.263], [10.031, 10.683, 6.57], [10.423, 3.018, 9.673], [8.936, 9.487, 3.771], [6.582, 10.445, 0.508], [3.627, 0.103, 3.08], [1.973, 4.527, 6.621], [8.601, 5.32, 0.531], [2.339, 1.289, 6.297], [3.582, 10.599, 0.344], [1.059, 9.933, 0.156], [7.398, 6.117, 6.041], [3.205, 3.074, 4.747], [6.985, 3.063, 7.891], [3.043, 3.009, 8.363], [5.368, 4.365, 4.181], [7.699, 6.863, 3.127], [8.594, 8.997, 1.114], [2.261, 7.709, 0.801], [1.385, 10.027, 5.116], [10.447, 9.713, 8.85], [6.4, 0.829, 2.813], [4.603, 0.935, 7.724], [2.815, 7.137, 9.205], [2.216, 8.334, 3.377], [5.015, 1.819, 10.218], [1.1, 8.094, 7.439]], "Si": [[6.402, 9.439, 9.894], [8.183, 3.903, 1.245]]}}, "structure_relaxed_by_dft": {"cubic_cell_side_angstrom": 10.653, "positions_angstrom": {"Hf": [[4.943, 0.891, 1.42], [4.385, 8.755, 3.979], [2.235, 1.291, 4.239], [1.275, 10.232, 7.049], [0.821, 3.281, 7.788], [8.004, 7.826, 4.957], [2.426, 9.6, 1.642], [6.352, 2.641, 3.863], [5.88, 5.817, 2.84], [8.621, 9.934, 7.885], [1.807, 6.444, 2.464], [8.245, 4.33, 6.879], [4.257, 6.935, 0.216], [1.085, 8.22, 9.608], [3.841, 8.15, 7.707], [8.895, 7.167, 1.366], [10.515, 0.85, 9.978], [3.339, 5.12, 8.344], [4.019, 2.482, 6.549], [0.232, 8.973, 3.884], [6.965, 6.915, 7.973], [3.617, 5.109, 5.079], [9.101, 1.504, 5.477], [8.09, 10.582, 2.174], [6.838, 1.858, 9.318], [0.89, 6.365, 6.232], [3.197, 1.072, 9.33], [5.706, 10.401, 6.441], [10.552, 4.831, 10.446], [10.541, 1.967, 2.56], [3.017, 3.617, 1.196]], "O": [[6.564, 10.469, 8.595], [10.14, 5.156, 6.834], [4.563, 4.418, 6.756], [7.629, 0.331, 6.331], [8.653, 1.557, 3.423], [7.741, 3.112, 5.229], [3.672, 5.557, 2.227], [3.733, 4.89, 10.362], [8.035, 5.403, 8.546], [2.705, 9.749, 8.531], [10.155, 7.52, 5.102], [10.563, 7.348, 2.447], [5.055, 6.388, 8.565], [9.692, 2.716, 6.942], [1.295, 4.921, 1.198], [5.349, 1.491, 5.272], [9.574, 0.865, 1.137], [1.796, 2.619, 2.638], [7.581, 8.362, 9.427], [2.172, 2.169, 0.094], [8.301, 8.241, 6.91], [10.355, 6.954, 10.379], [4.616, 2.723, 2.108], [9.712, 3.563, 1.642], [4.712, 6.806, 4.288], [3.849, 9.411, 5.896], [4.424, 8.452, 1.958], [7.498, 2.779, 0.299], [6.008, 6.356, 0.941], [6.291, 9.088, 4.659], [1.23, 4.991, 8.933], [8.698, 0.916, 9.18], [0.261, 1.861, 4.56], [0.919, 0.025, 2.697], [1.172, 1.219, 8.433], [4.965, 8.624, 9.837], [7.173, 4.122, 2.499], [1.74, 5.832, 4.375], [3.118, 6.609, 6.584], [5.744, 8.496, 7.24], [10.013, 10.622, 6.525], [10.391, 3.009, 9.61], [8.901, 9.498, 3.785], [6.561, 10.419, 0.497], [3.615, 0.099, 3.07], [1.975, 4.491, 6.574], [8.553, 5.304, 0.508], [2.334, 1.305, 6.293], [3.582, 10.545, 0.344], [1.055, 9.913, 0.156], [7.362, 6.09, 6.018], [3.225, 3.061, 4.74], [6.92, 3.033, 7.842], [3.027, 2.996, 8.349], [5.357, 4.355, 4.178], [7.683, 6.854, 3.121], [8.577, 8.994, 1.115], [2.252, 7.689, 0.798], [1.4, 10.015, 5.075], [10.418, 9.683, 8.818], [6.372, 0.813, 2.82], [4.576, 0.908, 7.721], [2.802, 7.1, 9.181], [2.205, 8.309, 3.364], [4.977, 1.822, 10.195], [1.098, 8.069, 7.403]], "Si": [[6.381, 9.391, 9.859], [8.151, 3.89, 1.231]]}}, "run_times": ["melt and quench on the learned potential PET-MAD-S 1.6 (with VASP's single points, to correct its pressure), 6 runs (99 atoms): 3,833 to 8,367 s each on 4 vCPUs (AMD EPYC, Intel Xeon).", "r²SCAN+rVV10 relaxation in VASP, 6 runs (99 atoms): 247 to 392 s each on 16 vCPUs (AMD EPYC, Intel Xeon).", "r²SCAN response to a field in VASP, 4 runs (99 atoms): 1,211 to 1,835 s each on 16 vCPUs (AMD EPYC).", "r²SCAN+rVV10 force constants in VASP, 4 runs (99 atoms): 542 to 768 s each on 16 vCPUs (AMD EPYC).", "r²SCAN+rVV10 elastic constants in VASP, 6 runs (99 atoms): 840 to 1,794 s each on 16 vCPUs (AMD EPYC, Intel Xeon).", "HSE06 levels in VASP, 4 runs (99 atoms): 193 to 329 s each on 16 vCPUs (AMD EPYC).", "r²SCAN optical spectrum in VASP, 4 runs (99 atoms): 517 to 1,140 s each on 16 vCPUs (AMD EPYC)."]}